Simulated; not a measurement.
{"formula": "Sc3O", "space_group": "R-3c", "property": "relaxed structure and formation energy", "method": {"name": "r²SCAN", "program": "dft", "known_error": "On compounds other than oxides and halides in our tests, it missed measured formation enthalpies by 0.06 eV per atom and volumes by 1.6% on average. Its competing phases and elements may have used any of our builds. Put on one zero, their energies agreed within 0.13 meV per atom in nine of ten, but about one magnetic run in fifty ended in another state."}, "notes": ["A learned potential took the relaxation's first steps, and DFT finished it. No distortion of lower symmetry was looked for, except any that an order of spins or orbitals brings, so the crystal may be unstable against one.", "The hull is built from a list of measured and predicted phases of these elements, in the same method. Most of those were relaxed by a learned potential and then loosely by DFT, which in a few left the potential's cell as it was.", "In our tests the cohesive energies of 22 transition metals missed by 0.4 eV per atom on average, and a compound carries its elements' errors in proportion.", "The states at the Fermi level are averaged over about 0.1 eV.", "The formation energy is relative to hcp Sc (ferromagnetic in r²SCAN, unlike the real metal; the moments lower that metal by about 40 meV per Sc atom) and O₂ molecules.", "r²SCAN can give a metal moments that are too large, or that the real one lacks, and can choose the wrong order."], "values": {"formation_energy_eV_per_atom": -1.569, "energy_above_hull_meV_per_atom": 38, "cohesive_energy_eV_per_atom": 5.3, "band_gap_eV": 0.0, "states_at_fermi_level_per_eV_per_atom": 0.96, "unenhanced_sommerfeld_coefficient_mJ_per_K2_per_mol_of_atoms": 2.27, "density_g_per_cm3": 3.54, "volume_Å3_per_atom": 17.72, "magnetic_order": "antiferromagnetic", "kind_of_order_is_decided_in_this_method": true, "net_moment_μB_per_formula_unit": 0.0, "dimensions_of_bonding": 3, "is_polar": false, "nearest_neighbours_Å": {"Sc–O": 2.25}, "neighbours": {"Sc": "2 O at 2.25 Å (135° apart) and 12 Sc at 3.16 to 3.36 Å", "O": "6 Sc at 2.25 Å [OSc₆ octahedron]"}, "lowest_mixture_of_other_formulas": [{"formula": "Sc", "share_of_atoms": 0.583}, {"formula": "Sc2O3", "space_group": "Ia-3", "share_of_atoms": 0.417, "formation_energy_eV_per_atom": -3.857, "structure_is_from": "the Materials Project"}], "energy_above_that_mixture_meV_per_atom": 38}, "structure": {"cell": {"a": 5.582, "c": 15.756}, "sites": [["Sc", "18e", 0.3472, 0, 0.25], ["O", "6b", 0, 0, 0]], "relaxed_in": "r²SCAN", "before_relaxation": {"source": "a calculated one from the Alexandria database", "space_group": "R-3c", "cell": {"a": 5.656, "c": 15.523}, "sites": [["Sc", "18e", 0.348, 0, 0.25], ["O", "6b", 0, 0, 0]]}}, "notes_on_the_results": {"notes": ["Another structure of this formula, one from Alexandria in space group P6_3/mcm, lies 6 meV per atom below the crystal. That structure has a formation energy of −1.575 eV per atom and 18.3 Å³ per atom, and is listed with 8 atoms in its primitive cell. On its own mesh of k-points, that structure's gap is zero in r²SCAN."]}, "run_times": {"relaxation_and_ground_state": ["The learned potential PET-MAD, first guess at the structure, which DFT may not use (8 atoms): 10 s on 4 vCPUs (AMD EPYC).", "r²SCAN single point, 11 runs (8 atoms): from 7 s (245 k-points, light settings) to 57 s (245 k-points, spin-polarised, light settings) on 4 vCPUs (AMD EPYC), summing to 5.5 min.", "r²SCAN single point, 8 runs (spin-polarised): from 11 s (16 atoms, 200 k-points, light settings) to 49 s (16 atoms, 392 k-points) on 16 vCPUs (AMD EPYC), summing to 2.7 min.", "r²SCAN relaxation, 5 runs (spin-polarised): from 16 s (8 atoms, 320 k-points, 5 steps) to 37 s (16 atoms, 150 k-points, 5 steps) on 16 vCPUs (AMD EPYC), summing to 2.2 min.", "r²SCAN single point with band energies (16 atoms, 392 k-points, bands at 148 k-points, spin-polarised): 55 s on 16 vCPUs (AMD EPYC).", "Together these used 1.9 vCPU-hours."]}}